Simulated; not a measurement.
{"formula": "Na2CrIr2S6", "space_group": "C2/m", "property": "magnetic ground state among collinear orders", "method": {"name": "r²SCAN", "program": "dft", "known_error": "On metals of V to Ni other than oxides and halides in our tests, it told rightly whether a magnet has a net moment or is an antiferromagnet in 82 of 96, made strong magnets' net moments 14% too large on average, and gave moments to 13 of 22 that have no magnetic order. Its competing phases and elements may have used any of our builds. Put on one zero, their energies agreed within 0.13 meV per atom in nine of ten, but about one magnetic run in fifty ended in another state."}, "notes": ["The moments are spins alone, and a site's is that within a sphere whose radius is about 0.4 of its atom's shortest bond.", "A label such as S1 counts that element's sites, in the structure's order.", "The values with spin–orbit coupling rest on a further run, with no atom moved and the spins started along c. All the others leave it out.", "The polarisation is averaged over about 0.1 eV.", "Moments that are too large can reverse the polarisation's sign, as they do in iron.", "In our tests r²SCAN made most magnetic metals' net moments too large, a few by over half. A weak moment can be several times too large, and even a large one may not be real.", "Without a U, r²SCAN can turn an insulating sulfide or selenide with moments into a metal, as r²SCAN did GaV₄S₈ in our tests, though most such metals had no gap in HSE06 either."], "caution": "Some of these results are doubtful; see the notes after them.", "values": {"magnetic_order": "ferromagnetic", "kind_of_order_is_decided_in_this_method": true, "net_moment_μB_per_formula_unit": 2.07, "magnetisation_T": 0.11, "site_moments_μB": {"Cr": 2.78, "Ir": -0.18, "S1": -0.09, "S2": -0.06}, "spin_polarisation_at_fermi_level_percent": 69, "with_spin_orbit": {"sizes_of_spin_moments_μB": {"Cr": 2.78, "Ir": 0.11}, "net_spin_moment_μB_per_formula_unit": 2.44}, "without_it_on_the_same_k_points": {"sizes_of_spin_moments_μB": {"Cr": 2.78, "Ir": 0.18}, "net_spin_moment_μB_per_formula_unit": 2.09}, "list_of_orders": [{"order": "parallel spins", "energy_meV_per_magnetic_atom": 0}, {"order": "spins opposed in none of the Cr–Cr pairs at 6.09 Å, none at 6.17 Å and all at 6.82 Å", "energy_meV_per_magnetic_atom": 7.4}, {"order": "spins opposed in none of the Cr–Cr pairs at 6.09 Å, half at 6.17 Å and none at 6.82 Å", "energy_meV_per_magnetic_atom": 12.7}, {"order": "spins opposed in none of the Cr–Cr pairs at 6.09 Å, all at 6.17 Å and all at 6.82 Å", "energy_meV_per_magnetic_atom": 16.9}, {"order": "spins opposed in all of the Cr–Cr pairs at 6.09 Å, half at 6.17 Å and all at 6.82 Å", "energy_meV_per_magnetic_atom": 22}]}, "structure": {"cell": {"a": 6.09, "b": 10.73, "c": 6.823, "beta": 107.56}, "sites": [["Na", "4g", 0, 0.1652, 0], ["Cr", "2c", 0, 0, 0.5], ["Ir", "4h", 0, 0.3351, 0.5], ["S", "4i", 0.2763, 0, 0.3056], ["S", "8j", 0.2314, 0.1706, 0.6916]], "relaxed_in": "r²SCAN", "starting_structure": "a calculated one from the Alexandria database"}, "ground_state": {"method": "r²SCAN", "program": "dft", "energy_above_hull_meV_per_atom": 71}, "notes_on_the_results": {"notes": ["By their coarse meshes of k-points, the list's energies can be several meV off.", "This is the lowest state found from eight collinear starts. The list's distances and energies, per Cr, are from rougher runs with fewer k-points, on the structure relaxed from parallel spins. With the two compared states relaxed and with the full k-points, the best other state lies 6.5 meV per Cr higher. The list leaves out further states, from +18.7 up.", "The ground state's Fermi level lies about 0.4 eV below a gap of about 1.3 eV, with 1 hole between them for every 11 atoms. It isn't a half-metal: the minority spin has a gap of 1.72 eV, but the Fermi level lies 0.13 eV below it."]}}